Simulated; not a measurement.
{"material": "amorphous SiO₂/largely crystalline HfO₂ with an oxide layer of 50% Nb and 50% Tm, at 10.9×10¹⁴ cations/cm²", "family": "thinner and thicker dipole layers between amorphous silica and largely crystalline hafnia", "design": {"dopant": "Nb", "codopant": "Tm", "share": 50, "cations": 12}, "added_cations_1e14_per_cm2": {"Nb": 5.44, "Tm": 5.44}, "method": "Learned potentials made this structure. NEP89 quenched the two films, and PET-MAD relaxed them, and then, with every mass set to 25 u, melted the middle of the stack at 5000 K, held it at 3200 K for 4.5 ps, cooled it to 1400 K in 9 ps and then to 100 K, and relaxed it. r²SCAN in our DFT code at 500 eV (PAW, Γ point, dipole correction) then relaxed it for up to 12 steps, towards 0.12 eV/Å. Atoms tagged 0 stayed where the potentials put them, and those tagged 2 moved as one body. The undoped stacks' and crystalline oxides' values were calculated beforehand in our DFT code, with the same PAW files. A threshold shift is the vacuum step of a blank, which is the same stack with a layer of HfO₂, less this stack's. The learned potential is poor for open 4f shells, so it melted Lu in place of Tm, and only the DFT relaxation tells the two apart. There Tm is trivalent, with its 4f electrons held in the core, so their levels are left out of the gap. The blank's layer has as many cations as this one. What HSE06 adds to the blank is taken from a blank with eight. No cell was tested for whether bonds still join the silica to the hafnia.", "check_against_measurements": "At this dose the method failed its check. With La, Al and Y, mean shifts from the blank were 0.37 V off, where predicting no shift gives 0.29, though the three came out in the measured order. From the stack with no layer, which wasn't the check's zero, they were 0.20 V off. The measured values were interpolated or scaled from other doses, and the other elements and quantities are unchecked at this one. No measured shift was compared for Nb. No measured shift was compared for Tm.", "limits": "There is no silicon channel, gate metal or fixed charge, and the layer was put at the interface by hand. The potentials have no explicit long-range electrostatics. PET-MAD's energies favour large dipoles more than r²SCAN's do, so it probably exaggerates differences between layers. The slab's free faces can set its gap. The melt's height is fixed by an assumed volume for each oxide, which the added thickness mostly repeats.", "note": "This is one small glass. Its step scatters from glass to glass by 0.6 to 1.2 V, depending on the layer, so only the mean of many is a prediction. A state's shares are as our DFT code divides it among the atoms, and another division would give other shares.", "caution": "Some of these results are doubtful; see the notes after them.", "zero_of_the_shifts": "The blank only adds HfO₂ to HfO₂, which should shift nothing, yet its vacuum step lies 0.41 ± 0.05 V from that of the stack with no layer, for an unknown cause. So the zero of these shifts is unsure by about that much, and those from the blank were mostly more negative than the measured ones. This layer's mean shift is negative from the blank and positive from the stack with no layer, so the calculation doesn't show which way it moves a threshold.", "threshold_shift_of_all_cells_V": {"mean": -0.107, "standard_error": 0.078, "cells": 128, "mean_from_the_stack_with_no_layer": 0.303}, "r2SCAN": {"vacuum_step_hafnia_less_silica_eV": -2.013, "slab_gap_eV": 3.589, "highest_filled_state_shares": {"O": 0.96, "Si": 0.03, "Hf": 0.0, "Nb": 0.0, "Tm": 0.02}, "lowest_empty_state_shares": {"O": 0.33, "Si": 0.01, "Hf": 0.02, "Nb": 0.62, "Tm": 0.02}, "threshold_shift_V": 0.22, "largest_force_left_eV_per_angstrom": 0.106, "dopants": {"Nb": {"effective_coordination_number": 4.48, "oxygen_bond_angstrom": 1.908, "share_of_its_oxygens_on_Si": 0.15, "share_of_its_oxygens_on_Hf": 0.5}, "Tm": {"effective_coordination_number": 5.51, "oxygen_bond_angstrom": 2.227, "share_of_its_oxygens_on_Si": 0.37, "share_of_its_oxygens_on_Hf": 0.3}}, "Si_O_Si_bridges": 42, "oxygens_on_one_Si": 13, "O_O_bonds": 0}, "structure_from_the_learned_potentials": {"cell_angstrom": [10.5, 10.5, 31.0], "elements": "O O O O O O Si Si Si O O O Si O Si Si Si Si O O O O O Si O O O Si O O Si O O O Si O O O Si O O Si O O O O O Si Si O Si O O O O O Si O O Si O Si O Si Si Si O O Si O O O O Hf Hf O Hf Hf O O Hf O O O Hf O O O O O O O Hf O Hf O O O O O Hf Hf O O O Hf Hf Hf O Hf O Hf O O O Hf O Hf O O O O O Hf O O O O O Hf O O Hf O Hf O O O Hf O O Hf Hf O O O O O O Nb O O O Tm O O O Tm O O Nb Nb O Nb Tm Tm O O O O O O O O Nb O O Tm Tm Nb", "tags": "110011000000110100011000011101011011011011000001000010111000010101010111122221121222212121222121212221222112111121121212212111122212111111112212111111111111111111111111111111111111", "positions_angstrom": [[0.097, 4.944, 12.956], [8.166, 5.091, 14.414], [2.245, 6.961, 5.981], [9.739, 0.756, 5.194], [1.428, 0.834, 11.146], [7.564, 10.25, 9.717], [4.377, 3.445, 6.762], [8.325, 4.834, 6.542], [2.793, 5.748, 6.909], [3.972, 4.904, 6.13], [1.731, 2.239, 8.832], [9.006, 8.667, 5.522], [4.384, 9.189, 11.3], [2.948, 9.5, 11.947], [6.05, 4.673, 8.77], [8.556, 0.708, 10.665], [5.438, 9.182, 6.598], [8.047, 7.608, 6.319], [8.058, 1.578, 6.965], [9.252, 0.504, 14.894], [3.136, 5.856, 10.861], [2.16, 9.079, 7.731], [0.265, 2.458, 6.771], [9.608, 6.411, 8.553], [4.755, 3.789, 8.322], [6.986, 3.844, 9.775], [8.01, 8.351, 17.104], [1.343, 9.777, 11.698], [3.973, 8.956, 5.923], [9.102, 7.0, 12.971], [6.451, 1.424, 6.842], [9.754, 1.407, 9.768], [2.331, 3.863, 12.996], [10.213, 9.863, 7.401], [0.814, 3.485, 12.576], [0.673, 3.284, 10.988], [1.187, 9.284, 5.324], [5.522, 5.997, 9.504], [0.2, 1.004, 14.272], [9.506, 5.06, 7.655], [9.368, 6.304, 10.112], [8.963, 5.355, 13.031], [5.422, 9.258, 8.241], [1.712, 4.614, 7.381], [3.032, 2.526, 6.648], [6.487, 8.022, 6.192], [5.645, 2.652, 6.13], [3.995, 6.554, 9.707], [9.346, 2.083, 6.105], [3.34, 6.514, 8.222], [2.411, 8.58, 6.195], [6.914, 4.845, 7.389], [4.181, 8.077, 10.184], [8.411, 7.38, 7.928], [0.598, 9.278, 9.965], [9.141, 10.148, 11.719], [0.767, 1.904, 10.121], [0.404, 7.352, 8.324], [8.251, 6.157, 5.605], [1.647, 2.975, 7.403], [6.047, 0.08, 6.039], [5.819, 8.938, 13.997], [5.942, 1.275, 8.375], [7.121, 3.426, 11.33], [10.173, 9.781, 5.78], [6.001, 10.415, 9.239], [8.738, 3.546, 5.621], [5.065, 10.461, 10.559], [0.667, 8.96, 8.345], [3.736, 1.969, 14.83], [0.849, 10.252, 13.433], [0.806, 8.191, 12.144], [1.908, 7.217, 14.54], [2.014, 4.541, 24.274], [9.012, 4.535, 24.28], [0.263, 0.4, 23.982], [0.268, 7.125, 25.375], [7.272, 5.377, 21.546], [8.983, 1.698, 22.353], [7.266, 5.65, 23.995], [7.992, 6.638, 15.614], [7.266, 0.401, 23.989], [5.517, 5.981, 25.806], [0.247, 3.122, 23.791], [3.764, 1.872, 25.375], [4.461, 5.895, 16.79], [2.013, 0.732, 25.792], [9.204, 0.601, 17.996], [5.511, 3.169, 25.759], [3.735, 4.076, 19.665], [2.023, 8.425, 25.738], [3.782, 8.374, 23.786], [0.259, 1.873, 25.374], [4.299, 1.373, 17.168], [3.773, 7.127, 25.374], [9.899, 6.801, 15.807], [9.018, 8.422, 25.752], [9.156, 4.979, 22.057], [2.019, 5.985, 25.798], [2.006, 3.172, 25.741], [5.518, 9.787, 24.27], [7.189, 9.241, 21.417], [9.014, 0.727, 25.8], [3.767, 0.401, 23.98], [5.523, 8.423, 25.75], [7.169, 2.068, 21.784], [10.445, 1.926, 18.961], [5.517, 4.536, 24.283], [3.871, 6.966, 19.443], [3.699, 0.299, 21.705], [1.817, 9.944, 22.091], [3.784, 3.543, 21.543], [5.509, 0.726, 25.798], [3.951, 5.772, 14.038], [9.434, 7.825, 19.414], [7.262, 1.873, 25.382], [0.234, 3.089, 20.598], [9.014, 9.786, 24.273], [8.249, 4.441, 11.936], [9.021, 5.979, 25.804], [3.772, 3.122, 23.793], [9.09, 9.459, 22.048], [3.77, 5.649, 23.99], [0.27, 8.875, 20.963], [5.849, 0.061, 14.163], [5.044, 1.886, 21.586], [5.546, 4.526, 22.168], [9.005, 3.17, 25.758], [7.26, 3.12, 23.797], [2.016, 9.791, 24.266], [7.141, 0.596, 20.471], [0.264, 5.648, 23.989], [3.076, 5.37, 18.347], [0.776, 7.08, 21.401], [0.407, 1.597, 22.014], [5.435, 9.766, 22.204], [5.733, 3.529, 12.114], [7.131, 8.178, 14.54], [7.568, 7.358, 18.905], [2.088, 4.589, 22.11], [0.262, 8.372, 23.789], [7.27, 7.127, 25.381], [0.531, 5.195, 21.038], [7.272, 8.371, 23.792], [2.616, 3.959, 16.775], [7.622, 5.7, 17.368], [7.564, 3.497, 20.497], [10.427, 9.209, 16.342], [0.031, 2.324, 13.366], [3.315, 8.584, 18.773], [5.408, 8.64, 12.459], [6.129, 2.912, 15.01], [1.15, 1.454, 15.518], [5.744, 0.331, 18.627], [7.449, 7.284, 21.138], [2.483, 1.937, 21.683], [2.41, 7.286, 17.217], [4.458, 3.707, 13.656], [1.414, 8.851, 19.146], [9.202, 3.408, 18.245], [3.597, 6.94, 15.51], [2.617, 2.154, 16.543], [4.584, 8.403, 14.945], [5.514, 1.339, 15.53], [0.132, 8.25, 14.291], [0.306, 7.487, 17.728], [4.461, 9.205, 17.536], [1.698, 1.73, 18.146], [1.154, 5.545, 19.067], [7.698, 1.899, 11.347], [6.373, 2.663, 18.133], [0.086, 0.5, 20.361], [6.821, 0.357, 16.681], [3.893, 10.152, 19.855], [8.753, 10.114, 16.565], [6.524, 8.925, 19.434], [6.752, 5.561, 19.581], [2.178, 6.088, 12.647], [9.403, 8.113, 11.134], [7.474, 3.991, 18.519]]}, "structure_after_r2SCAN": {"cell_angstrom": [10.5, 10.5, 31.0], "elements": "O O O O O O Si Si Si O O O Si O Si Si Si Si O O O O O Si O O O Si O O Si O O O Si O O O Si O O Si O O O O O Si Si O Si O O O O O Si O O Si O Si O Si Si Si O O Si O O O O Hf Hf O Hf Hf O O Hf O O O Hf O O O O O O O Hf O Hf O O O O O Hf Hf O O O Hf Hf Hf O Hf O Hf O O O Hf O Hf O O O O O Hf O O O O O Hf O O Hf O Hf O O O Hf O O Hf Hf O O O O O O Nb O O O Tm O O O Tm O O Nb Nb O Nb Tm Tm O O O O O O O O Nb O O Tm Tm Nb", "tags": "110011000000110100011000011101011011011011000001000010111000010101010111122221121222212121222121212221222112111121121212212111122212111111112212111111111111111111111111111111111111", "positions_angstrom": [[-0.118, 5.072, 12.85], [7.987, 5.255, 14.364], [2.245, 6.961, 5.981], [9.739, 0.756, 5.194], [1.329, 0.923, 11.117], [7.506, 10.233, 9.798], [4.377, 3.445, 6.762], [8.325, 4.834, 6.542], [2.793, 5.748, 6.909], [3.972, 4.904, 6.13], [1.731, 2.239, 8.832], [9.006, 8.667, 5.522], [4.252, 9.233, 11.236], [2.791, 9.5, 11.851], [6.05, 4.673, 8.77], [8.522, 0.772, 10.656], [5.438, 9.182, 6.598], [8.047, 7.608, 6.319], [8.058, 1.578, 6.965], [9.051, 0.648, 14.699], [3.122, 5.865, 10.864], [2.16, 9.079, 7.731], [0.265, 2.458, 6.771], [9.608, 6.411, 8.553], [4.755, 3.789, 8.322], [7.002, 3.807, 9.717], [7.83, 8.559, 17.008], [1.178, 9.85, 11.621], [3.973, 8.956, 5.923], [8.862, 7.124, 12.855], [6.451, 1.424, 6.842], [9.674, 1.447, 9.692], [2.097, 4.017, 12.87], [10.213, 9.863, 7.401], [0.598, 3.622, 12.434], [0.51, 3.394, 10.845], [1.187, 9.284, 5.324], [5.524, 5.992, 9.529], [0.018, 1.139, 14.117], [9.506, 5.06, 7.655], [9.39, 6.312, 10.116], [8.759, 5.483, 12.961], [5.422, 9.258, 8.241], [1.712, 4.614, 7.381], [3.032, 2.526, 6.648], [6.487, 8.022, 6.192], [5.645, 2.652, 6.13], [3.989, 6.549, 9.704], [9.346, 2.083, 6.105], [3.34, 6.514, 8.222], [2.411, 8.58, 6.195], [6.914, 4.845, 7.389], [4.133, 8.088, 10.144], [8.411, 7.38, 7.928], [0.545, 9.343, 9.932], [9.195, 10.246, 11.696], [0.684, 1.966, 10.066], [0.404, 7.352, 8.324], [8.251, 6.157, 5.605], [1.647, 2.975, 7.403], [6.047, 0.08, 6.039], [5.66, 9.107, 13.92], [5.942, 1.275, 8.375], [7.021, 3.429, 11.283], [10.173, 9.781, 5.78], [5.953, 10.424, 9.245], [8.738, 3.546, 5.621], [4.948, 10.508, 10.511], [0.667, 8.96, 8.345], [3.487, 2.167, 14.674], [0.748, 10.367, 13.375], [0.608, 8.268, 12.082], [1.697, 7.377, 14.436], [1.722, 4.947, 24.124], [8.72, 4.941, 24.13], [-0.029, 0.806, 23.832], [-0.024, 7.531, 25.225], [6.965, 5.683, 21.407], [8.694, 2.026, 22.267], [6.974, 6.056, 23.845], [7.795, 6.831, 15.521], [6.974, 0.807, 23.839], [5.225, 6.387, 25.656], [-0.045, 3.527, 23.641], [3.472, 2.278, 25.225], [4.193, 6.066, 16.695], [1.721, 1.138, 25.642], [8.995, 0.86, 17.79], [5.219, 3.575, 25.609], [3.425, 4.333, 19.516], [1.731, 8.831, 25.588], [3.49, 8.78, 23.636], [-0.033, 2.279, 25.224], [4.053, 1.632, 17.021], [3.481, 7.533, 25.224], [9.689, 6.986, 15.725], [8.726, 8.828, 25.602], [8.876, 5.35, 21.904], [1.727, 6.391, 25.648], [1.714, 3.577, 25.591], [5.226, 10.192, 24.12], [6.911, 9.547, 21.279], [8.722, 1.133, 25.65], [3.475, 0.807, 23.83], [5.231, 8.829, 25.6], [6.886, 2.356, 21.659], [10.187, 2.199, 18.798], [5.225, 4.942, 24.132], [3.601, 7.231, 19.311], [3.42, 0.635, 21.541], [1.55, 10.274, 21.949], [3.483, 3.88, 21.414], [5.217, 1.132, 25.647], [3.73, 5.917, 13.924], [9.175, 8.004, 19.367], [6.97, 2.279, 25.232], [-0.034, 3.426, 20.427], [8.722, 10.192, 24.122], [8.044, 4.524, 11.915], [8.729, 6.385, 25.654], [3.48, 3.528, 23.643], [8.806, 9.778, 21.891], [3.478, 6.055, 23.84], [0.028, 9.175, 20.874], [5.589, 0.228, 14.027], [4.753, 2.232, 21.446], [5.207, 4.92, 22.026], [8.713, 3.576, 25.607], [6.968, 3.526, 23.646], [1.724, 10.196, 24.116], [6.891, 0.913, 20.337], [-0.028, 6.053, 23.839], [2.786, 5.64, 18.216], [0.628, 7.409, 21.301], [0.11, 1.981, 21.846], [5.171, 10.146, 22.061], [5.578, 3.512, 11.949], [7.032, 8.456, 14.466], [7.308, 7.636, 18.793], [1.786, 4.931, 21.962], [-0.03, 8.778, 23.639], [6.978, 7.532, 25.231], [0.239, 5.555, 20.889], [6.98, 8.777, 23.641], [2.307, 4.199, 16.648], [7.339, 5.933, 17.239], [7.276, 3.795, 20.393], [10.189, 9.431, 16.215], [-0.184, 2.427, 13.172], [3.054, 8.85, 18.633], [5.29, 8.713, 12.397], [5.893, 3.098, 14.84], [0.917, 1.67, 15.368], [5.495, 0.63, 18.485], [7.099, 7.589, 21.024], [2.196, 2.268, 21.572], [2.165, 7.543, 17.091], [4.219, 3.844, 13.417], [1.144, 9.122, 19.042], [8.924, 3.692, 18.127], [3.376, 7.095, 15.38], [2.367, 2.396, 16.394], [4.461, 8.511, 14.869], [5.254, 1.541, 15.37], [-0.102, 8.415, 14.188], [0.053, 7.73, 17.648], [4.193, 9.456, 17.391], [1.431, 1.961, 17.992], [0.852, 5.872, 18.923], [7.654, 1.928, 11.37], [6.12, 2.881, 18.053], [-0.2, 0.828, 20.236], [6.577, 0.572, 16.534], [3.643, 10.435, 19.717], [8.512, 10.336, 16.388], [6.304, 9.236, 19.284], [6.495, 5.843, 19.448], [1.951, 6.268, 12.513], [9.19, 8.201, 10.997], [7.195, 4.249, 18.401]]}, "notes_on_the_results": {"known_limit": "Where our DFT code holds a lanthanide's 4f shell in the core, it uses pslibrary's PAW files with an added f projector. That projector was set by agreement with VASP, so a repeat in VASP isn't wholly independent. "}, "run_times": ["melt and quench of 2 cells with the learned potential PET-MAD, 64 runs (180 atoms): 2,581 to 5,042 s each on 4 vCPUs (AMD EPYC, Intel Xeon).", "r²SCAN relaxation in our DFT code, 128 runs (180 atoms): 157 to 736 s each on 16 vCPUs (AMD EPYC, Intel Xeon).", "HSE06 single point in our DFT code, 4 runs (180 atoms): 952 to 1,019 s each on 16 vCPUs (AMD EPYC)."]}